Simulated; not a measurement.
{"formula": "CeRuGeH2", "space_group": "Cmcm", "property": "band gap", "method": {"name": "HSE06, without phonons or spin–orbit coupling", "program": "dft", "known_error": "In our tests HSE06 closed several narrow gaps, of up to 0.3 eV, and an optical one of 0.75 eV. A zero can also be false where the real crystal has a lower symmetry."}, "notes": ["The run keeps the crystal's symmetry, so it could miss a gap that needs orbitals or charges to order.", "The remaining notes are on the crystal's structure and ground state.", "r²SCAN leaves the 4f electron of trivalent Ce at the Fermi level, which can make an insulator a metal. A partly filled 4f shell has several states in r²SCAN, and a calculation can end in one that is up to 0.1 eV per atom above the lowest.", "r²SCAN can give a metal moments that are too large, or that the real one lacks, and can choose the wrong order."], "caution": "The crystal's structure or ground state is in some doubt; see the notes after the results.", "structure": {"cell": {"a": 4.011, "b": 10.772, "c": 5.96}, "sites": [["Ce", "4c", 0, 0.2965, 0.25], ["Ru", "4a", 0, 0, 0], ["Ge", "4c", 0, 0.5757, 0.25], ["H", "8f", 0, 0.1562, 0.5571]], "relaxed_in": "r²SCAN", "starting_structure": "a calculated one from the Alexandria database"}, "values": {"band_gap_eV": 0.0, "sizes_of_the_largest_moments_within_atomic_spheres_μB": {"Ce": 0.91}}, "ground_state": {"method": "r²SCAN", "program": "dft", "energy_above_hull_meV_per_atom": 5, "band_gap_eV": 0.0, "magnetic_order": "ferromagnetic", "kind_of_order_is_decided_in_this_method": false}, "notes_on_the_results": {"notes": ["Neither spin has a gap at the Fermi level in HSE06.", "The remaining notes are on the crystal's structure and ground state.", "The magnetic order is undecided, since the lowest states are too close to rank with confidence."]}, "run_times": {"this_property": ["HSE06 single point with band energies, 2 runs (10 atoms, 144 k-points, bands at 10 k-points, spin-polarised): 7.3 to 14 min each on 16 vCPUs (Intel Xeon).", "PBEsol+U single point, 3 runs (10 atoms, 32 k-points, spin-polarised): 14 to 44 s each on 4 vCPUs (Intel Xeon), summing to 78 s.", "PBEsol+U search for the lowest filling of the orbitals (10 atoms, 32 k-points, spin-polarised, light settings): 36 s on 4 vCPUs (Intel Xeon).", "Together these used 5.9 vCPU-hours."]}}